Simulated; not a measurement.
{"material": "Ti₅Si₃ on AlGaN₂(10-10)", "family": "contacts to nitride semiconductors", "design": {"semiconductor": "AlGaN2", "face": "(10-10)", "contact": "Ti5Si3"}, "name": "Ti₅Si₃ on AlGaN₂(10-10)", "semiconductor": "AlGaN2", "semiconductor_face": "(10-10)", "contact": "Ti5Si3", "contact_structure": "Mn₅Si₃ type", "contact_space_group": "P6_3/mcm", "spin": "none, so any magnetic order is left out", "terminating_element": null, "segregated_element": null, "method": "Periodic cells of alternating semiconductor and contact, each with two interfaces and its own orientation of the contact, which takes the strain. The learned potential PET-MAD chose each cell's endings and arrangement. Our DFT code then relaxed all but the semiconductor's middle in r²SCAN (PAW, 480 eV). A barrier joins r²SCAN's Fermi level to the bulk's HSE06 band edges through the electrostatic potential in that middle, with spin–orbit coupling in the valence edge. It is the named face's, and the interface energy is the mean of that face's and the opposite one's. The interface energy is against the bulk semiconductor and the strained contact, whose strain energy is the learned potential's, at the chemical potentials given, which are in the middle of any range that is left free, and against the pure element for any added atoms. That with no reservoir has each cell at the potentials that favour it least, of those that the two crystals allow with the difference between the two mixed elements held as given. A relaxation has settled once its forces are under 0.12 eV/Å and the next step promises under 0.03 eV, or once they are under 0.35 eV/Å and two steps have gained under 0.03 eV.", "check_against_measurements": {"summary": "This method failed its comparison with measurements on such contacts. Against published electron barriers of 13 contacts on GaN and AlN, it was 1.16 eV off (root mean square), though studies of n-type and p-type layers differ by more than that among themselves. Within one study, the difference between two contacts was 1.00 eV off, which is worse than the 0.42 eV of predicting none. AlGaN₂, BN, most compounds and interface energies are unchecked. That comparison came before the search was made to favour stoichiometric faces, and a rerun of most of its cases was still worse than predicting none. The calculated gaps of GaN and AlN are 3.15 and 5.61 eV, against a measured 3.43 (Liu et al., MRS Proceedings) and 6.02 (Physical Review B 82, 075208, 2010). So these values are this method's, and aren't known to be a real contact's.", "properties": {}}, "notes": ["this face is nonpolar, but the ordered crystal's two sides differ, so the barrier is one side's, and is rough, as the potential's slope in the semiconductor's middle is followed in a straight line to the face", "every interface is clean and at 0 K; the search lets the outer 3 to 4 Å of each crystal mix, which for a reactive metal can take up most or all of the contact, as that may be only 11 Å thick", "the search is short and can miss the lowest arrangement, and the barriers have no image lowering or band bending", "the k-mesh is shifted to leave out the zone's centre, so states at a band's very edge aren't sampled; a negative barrier means that the Fermi level lies in the band, and its size is rough", "VASP supplied the band edges' small steps from the k-mesh to the true extrema, and the spin–orbit shift", "the two mixed elements' chemical potentials differ as the energies of formation of AlN and GaN do, or as nearly as the contact allows", "in choosing the cells, any more or less N than a stoichiometric face has was priced at whichever end of the semiconductor's range of chemical potentials favours it least", "AlGaN₂ is an ordered crystal, which stands for the alloy with equal parts"], "caution": "Some of these results are doubtful; see the notes after them.", "electron_barrier_eV": 1.3, "hole_barrier_eV": 2.88, "hse06_band_gap_eV": 4.18, "interface_energy_J_per_m2": 0.99, "interface_energy_with_no_reservoir_J_per_m2": 1.64, "values_are": "means over the cells", "cells_without_a_result": 0, "barrier_standard_error_eV": 0.27, "barrier_standard_error_is": "from the 0.27 eV by which such a contact's cells usually scatter", "chemical_potentials_against_the_elements_eV": {"Al": -2.6, "Ga": -0.65, "N": -0.65, "Ti": -0.65, "Si": -1.08}, "cells": [{"contact_face": "(11-20)", "contact_strains_percent": [-0.3, -2.4], "area_angstrom2": 64.1, "formula": "Al32Ga35N69Si18Ti36", "electron_barrier_eV": 1.3, "hole_barrier_eV": 2.88, "interface_energy_J_per_m2": 0.99, "rough_electron_barrier_at_the_opposite_face_eV": 1.54, "k_mesh": [6, 2, 1], "largest_force_eV_per_angstrom": 0.117, "relaxation_settled": true, "thickest_mixed_layer_angstrom": 2.2, "contact_atoms": 54, "contact_atoms_over_3.6_angstrom_from_the_semiconductors": 27, "structure_from_the_learned_potential": {"lattice_angstrom": [[0.0, 5.098, 0.0], [-12.582, 0.0, 0.0], [-1.48, 0.333, 36.257]], "species": ["Si", "Si", "Ti", "Ti", "Si", "Si", "Si", "Ti", "Ti", "N", "Ti", "Ti", "Ti", "Ti", "Ti", "Ti", "Ga", "Ga", "N", "N", "Ga", "Ga", "N", "Ti", "Al", "Al", "N", "N", "N", "Al", "Al", "N", "N", "N", "Ga", "N", "N", "Ga", "Ga", "Ga", "Al", "N", "Al", "N", "Al", "N", "Al", "N", "Ga", "N", "Ga", "N", "Ga", "N", "Ga", "N", "Al", "N", "Al", "N", "Al", "N", "Al", "N", "Ga", "N", "Ga", "N", "Ga", "N", "Ga", "N", "Al", "N", "Al", "N", "Al", "N", "Al", "N", "Ga", "N", "Ga", "N", "Ga", "N", "Ga", "N", "Al", "N", "Al", "N", "Al", "N", "Al", "N", "Ga", "N", "Ga", "N", "Ga", "N", "Ga", "N", "Al", "N", "Al", "N", "Al", "N", "Al", "N", "Ga", "N", "Ga", "N", "Ga", "N", "Ga", "N", "Al", "Al", "Al", "Al", "N", "N", "N", "N", "Ga", "N", "N", "N", "Ga", "Ga", "N", "Ga", "Al", "N", "Al", "Al", "N", "Al", "N", "N", "N", "N", "N", "N", "Ga", "Ti", "Ga", "Ga", "Ti", "Ti", "Ti", "Ti", "Si", "N", "Si", "Si", "Ti", "Ti", "Si", "Si", "Si", "Ti", "Ti", "Ti", "Ti", "Ti", "Ti", "Si", "Ti", "Ti", "Si", "Si", "Ti", "Ti", "Si", "Si", "Ti", "Ti", "Si", "Ti", "Ti", "Ti", "Ti", "Si", "Ti", "Ti"], "cartesian_positions_angstrom": [[-0.92, 2.916, -14.566], [-8.52, 2.913, -14.571], [-11.011, 2.908, -14.285], [-4.721, 0.379, -14.192], [-2.193, 0.378, -13.787], [-7.251, 0.38, -13.795], [-11.008, 0.326, -13.404], [-3.125, 2.936, -13.087], [-6.316, 2.937, -13.088], [-11.009, 2.966, -12.342], [-9.108, 1.629, -12.286], [-0.328, 1.632, -12.288], [-0.404, 4.18, -12.26], [-9.034, 4.179, -12.262], [-3.153, 0.424, -11.449], [-6.289, 0.424, -11.454], [-11.015, 0.363, -10.852], [-4.721, 2.682, -10.68], [-1.454, 0.567, -10.572], [-7.987, 0.561, -10.574], [-1.756, 2.719, -10.511], [-7.69, 2.723, -10.508], [-4.722, 0.588, -10.338], [-11.009, 2.928, -10.354], [-1.545, 5.129, -8.696], [-7.89, 5.129, -8.696], [-4.719, 3.207, -8.724], [-1.606, 3.228, -8.657], [-7.83, 3.228, -8.653], [-4.718, 5.092, -8.581], [-11.008, 5.118, -8.424], [-11.009, 3.238, -8.45], [-6.314, 0.582, -7.741], [-3.122, 0.582, -7.741], [-3.18, 2.543, -7.746], [-9.397, 0.599, -7.689], [-0.039, 0.598, -7.69], [-6.256, 2.543, -7.745], [-0.062, 2.545, -7.696], [-9.375, 2.544, -7.695], [-6.297, 0.009, -5.904], [-6.287, 3.209, -5.93], [-3.138, 0.009, -5.904], [-3.15, 3.209, -5.93], [-12.598, 0.006, -5.865], [-12.594, 3.214, -5.902], [-9.419, 0.006, -5.865], [-9.425, 3.214, -5.902], [-7.864, 2.55, -4.994], [-7.864, 0.584, -4.994], [-4.718, 2.55, -4.994], [-4.718, 0.584, -4.994], [-1.573, 2.55, -4.994], [-1.573, 0.584, -4.994], [-11.009, 2.55, -4.994], [-11.009, 0.584, -4.994], [-4.718, 0.012, -3.178], [-4.718, 3.217, -3.178], [-1.573, 0.012, -3.178], [-1.573, 3.217, -3.178], [-11.009, 0.012, -3.178], [-11.009, 3.217, -3.178], [-7.864, 0.012, -3.178], [-7.864, 3.217, -3.178], [-6.291, 2.55, -2.27], [-6.291, 0.584, -2.27], [-3.145, 2.55, -2.27], [-3.145, 0.584, -2.27], [-12.582, 2.55, -2.27], [-12.582, 0.584, -2.27], [-9.436, 2.55, -2.27], [-9.436, 0.584, -2.27], [-3.145, 0.012, -0.454], [-3.145, 3.217, -0.454], [-12.582, 0.012, -0.454], [-12.582, 3.217, -0.454], [-9.436, 0.012, -0.454], [-9.436, 3.217, -0.454], [-6.291, 0.012, -0.454], [-6.291, 3.217, -0.454], [-4.718, 2.55, 0.454], [-4.718, 0.584, 0.454], [-1.573, 2.55, 0.454], [-1.573, 0.584, 0.454], [-11.009, 2.55, 0.454], [-11.009, 0.584, 0.454], [-7.864, 2.55, 0.454], [-7.864, 0.584, 0.454], [-1.573, 0.012, 2.27], [-1.573, 3.217, 2.27], [-11.009, 0.012, 2.27], [-11.009, 3.217, 2.27], [-7.864, 0.012, 2.27], [-7.864, 3.217, 2.27], [-4.718, 0.012, 2.27], [-4.718, 3.217, 2.27], [-3.145, 2.55, 3.178], [-3.145, 0.584, 3.178], [-12.582, 2.55, 3.178], [-12.582, 0.584, 3.178], [-9.436, 2.55, 3.178], [-9.436, 0.584, 3.178], [-6.291, 2.55, 3.178], [-6.291, 0.584, 3.178], [-12.582, 0.012, 4.994], [-12.582, 3.217, 4.994], [-9.436, 0.012, 4.994], [-9.436, 3.217, 4.994], [-6.291, 0.012, 4.994], [-6.291, 3.217, 4.994], [-3.145, 0.012, 4.994], [-3.145, 3.217, 4.994], [-1.568, 2.558, 5.911], [-1.567, 0.588, 5.92], [-11.015, 2.557, 5.907], [-11.013, 0.588, 5.924], [-7.87, 2.546, 5.867], [-7.867, 0.588, 5.891], [-4.711, 2.547, 5.874], [-4.715, 0.587, 5.892], [-7.88, 5.097, 7.671], [-4.697, 5.097, 7.675], [-1.547, 5.118, 7.724], [-11.028, 5.117, 7.729], [-7.889, 3.21, 7.696], [-4.702, 3.207, 7.712], [-11.028, 3.221, 7.762], [-1.556, 3.221, 7.768], [-6.299, 2.52, 8.511], [-6.292, 0.568, 8.547], [-3.135, 0.587, 8.605], [-9.436, 0.587, 8.615], [-9.446, 2.548, 8.608], [-3.139, 2.548, 8.63], [-12.579, 0.596, 8.698], [0.0, 2.566, 8.708], [-6.277, 5.084, 10.307], [-6.327, 3.179, 10.336], [-3.107, 5.123, 10.38], [-9.454, 5.139, 10.403], [-9.427, 3.236, 10.479], [-12.573, 0.069, 10.529], [-3.167, 3.226, 10.508], [-0.002, 3.268, 10.603], [-4.724, 0.571, 11.194], [-7.829, 0.6, 11.245], [-10.954, 0.663, 11.356], [-1.61, 0.657, 11.364], [-4.769, 2.506, 11.371], [-7.822, 2.577, 11.406], [-1.61, 2.64, 11.517], [-10.988, 2.643, 11.52], [-4.592, 4.775, 12.953], [-7.763, 4.798, 13.003], [-10.745, 0.614, 13.379], [-1.69, 0.594, 13.389], [-6.156, 2.83, 13.57], [-12.506, 5.117, 13.675], [-9.842, 3.262, 13.946], [-2.561, 3.25, 13.997], [-12.489, 3.339, 14.488], [-6.198, 0.536, 15.0], [-3.738, 0.718, 15.018], [-8.673, 0.698, 15.047], [-12.5, 0.783, 15.466], [-7.742, 3.187, 15.588], [-4.672, 3.202, 15.632], [-1.991, 4.512, 16.397], [-10.421, 4.504, 16.38], [-10.397, 1.979, 16.323], [-2.016, 1.98, 16.343], [-12.494, 3.201, 17.195], [-4.619, 0.707, 17.416], [-7.774, 0.704, 17.418], [-8.707, 3.249, 17.93], [-3.691, 3.253, 17.952], [-12.492, 0.671, 18.211], [-6.2, 3.273, 18.358], [-10.026, 0.71, 18.65], [-2.377, 0.715, 18.663], [-1.442, 3.251, 19.254], [-10.951, 3.246, 19.245], [-6.2, 0.715, 19.417], [-8.311, 4.534, 20.197], [-4.094, 4.537, 20.209], [-4.094, 1.98, 20.213], [-8.31, 1.978, 20.201], [-6.204, 3.263, 21.116], [-10.923, 0.694, 21.006], [-1.482, 0.699, 21.017]]}, "structure_relaxed_in_r2scan": {"lattice_angstrom": [[0.0, 5.098, 0.0], [-12.582, 0.0, 0.0], [-1.462, 0.319, 36.253]], "species": ["Si", "Si", "Ti", "Ti", "Si", "Si", "Si", "Ti", "Ti", "N", "Ti", "Ti", "Ti", "Ti", "Ti", "Ti", "Ga", "Ga", "N", "N", "Ga", "Ga", "N", "Ti", "Al", "Al", "N", "N", "N", "Al", "Al", "N", "N", "N", "Ga", "N", "N", "Ga", "Ga", "Ga", "Al", "N", "Al", "N", "Al", "N", "Al", "N", "Ga", "N", "Ga", "N", "Ga", "N", "Ga", "N", "Al", "N", "Al", "N", "Al", "N", "Al", "N", "Ga", "N", "Ga", "N", "Ga", "N", "Ga", "N", "Al", "N", "Al", "N", "Al", "N", "Al", "N", "Ga", "N", "Ga", "N", "Ga", "N", "Ga", "N", "Al", "N", "Al", "N", "Al", "N", "Al", "N", "Ga", "N", "Ga", "N", "Ga", "N", "Ga", "N", "Al", "N", "Al", "N", "Al", "N", "Al", "N", "Ga", "N", "Ga", "N", "Ga", "N", "Ga", "N", "Al", "Al", "Al", "Al", "N", "N", "N", "N", "Ga", "N", "N", "N", "Ga", "Ga", "N", "Ga", "Al", "N", "Al", "Al", "N", "Al", "N", "N", "N", "N", "N", "N", "Ga", "Ti", "Ga", "Ga", "Ti", "Ti", "Ti", "Ti", "Si", "N", "Si", "Si", "Ti", "Ti", "Si", "Si", "Si", "Ti", "Ti", "Ti", "Ti", "Ti", "Ti", "Si", "Ti", "Ti", "Si", "Si", "Ti", "Ti", "Si", "Si", "Ti", "Ti", "Si", "Ti", "Ti", "Ti", "Ti", "Si", "Ti", "Ti"], "cartesian_positions_angstrom": [[-0.92, 2.926, -14.568], [-8.516, 2.927, -14.576], [-11.008, 2.919, -14.284], [-4.719, 0.39, -14.218], [-2.191, 0.404, -13.77], [-7.248, 0.404, -13.779], [-11.007, 0.329, -13.361], [-3.156, 2.954, -13.068], [-6.285, 2.955, -13.072], [-11.006, 2.991, -12.369], [-9.08, 1.655, -12.282], [-0.354, 1.656, -12.278], [-0.449, 4.196, -12.245], [-8.986, 4.195, -12.249], [-3.166, 0.412, -11.439], [-6.27, 0.413, -11.445], [-11.009, 0.393, -10.909], [-4.719, 2.705, -10.667], [-1.505, 0.582, -10.53], [-7.932, 0.58, -10.533], [-1.808, 2.742, -10.52], [-7.631, 2.741, -10.52], [-4.72, 0.598, -10.314], [-11.005, 2.948, -10.405], [-1.559, 5.126, -8.686], [-7.877, 5.126, -8.688], [-4.719, 3.213, -8.7], [-1.616, 3.229, -8.643], [-7.82, 3.228, -8.644], [-4.719, 5.096, -8.569], [-11.009, 5.1, -8.457], [-11.009, 3.231, -8.478], [-6.312, 0.589, -7.72], [-3.125, 0.589, -7.719], [-3.18, 2.548, -7.74], [-9.409, 0.594, -7.696], [-0.027, 0.594, -7.696], [-6.258, 2.548, -7.741], [-0.062, 2.544, -7.716], [-9.375, 2.544, -7.715], [-6.297, 0.009, -5.906], [-6.286, 3.211, -5.913], [-3.14, 0.009, -5.906], [-3.15, 3.211, -5.913], [-12.595, 0.004, -5.88], [-12.592, 3.211, -5.9], [-9.422, 0.004, -5.881], [-9.426, 3.211, -5.9], [-7.864, 2.55, -4.994], [-7.864, 0.584, -4.994], [-4.718, 2.55, -4.994], [-4.718, 0.584, -4.994], [-1.573, 2.55, -4.994], [-1.573, 0.584, -4.994], [-11.009, 2.55, -4.994], [-11.009, 0.584, -4.994], [-4.718, 0.012, -3.178], [-4.718, 3.217, -3.178], [-1.573, 0.012, -3.178], [-1.573, 3.217, -3.178], [-11.009, 0.012, -3.178], [-11.009, 3.217, -3.178], [-7.864, 0.012, -3.178], [-7.864, 3.217, -3.178], [-6.291, 2.55, -2.27], [-6.291, 0.584, -2.27], [-3.145, 2.55, -2.27], [-3.145, 0.584, -2.27], [-12.582, 2.55, -2.27], [-12.582, 0.584, -2.27], [-9.436, 2.55, -2.27], [-9.436, 0.584, -2.27], [-3.145, 0.012, -0.454], [-3.145, 3.217, -0.454], [-12.582, 0.012, -0.454], [-12.582, 3.217, -0.454], [-9.436, 0.012, -0.454], [-9.436, 3.217, -0.454], [-6.291, 0.012, -0.454], [-6.291, 3.217, -0.454], [-4.718, 2.55, 0.454], [-4.718, 0.584, 0.454], [-1.573, 2.55, 0.454], [-1.573, 0.584, 0.454], [-11.009, 2.55, 0.454], [-11.009, 0.584, 0.454], [-7.864, 2.55, 0.454], [-7.864, 0.584, 0.454], [-1.573, 0.012, 2.27], [-1.573, 3.217, 2.27], [-11.009, 0.012, 2.27], [-11.009, 3.217, 2.27], [-7.864, 0.012, 2.27], [-7.864, 3.217, 2.27], [-4.718, 0.012, 2.27], [-4.718, 3.217, 2.27], [-3.145, 2.55, 3.178], [-3.145, 0.584, 3.178], [-12.582, 2.55, 3.178], [-12.582, 0.584, 3.178], [-9.436, 2.55, 3.178], [-9.436, 0.584, 3.178], [-6.291, 2.55, 3.178], [-6.291, 0.584, 3.178], [-12.582, 0.012, 4.994], [-12.582, 3.217, 4.994], [-9.436, 0.012, 4.994], [-9.436, 3.217, 4.994], [-6.291, 0.012, 4.994], [-6.291, 3.217, 4.994], [-3.145, 0.012, 4.994], [-3.145, 3.217, 4.994], [-1.568, 2.558, 5.921], [-1.567, 0.591, 5.909], [-11.015, 2.557, 5.919], [-11.013, 0.59, 5.913], [-7.872, 2.546, 5.881], [-7.867, 0.588, 5.882], [-4.713, 2.548, 5.89], [-4.715, 0.588, 5.886], [-7.887, 5.098, 7.678], [-4.703, 5.102, 7.683], [-1.55, 5.126, 7.726], [-11.031, 5.123, 7.733], [-7.896, 3.208, 7.695], [-4.712, 3.208, 7.715], [-11.032, 3.225, 7.754], [-1.563, 3.228, 7.756], [-6.314, 2.521, 8.545], [-6.298, 0.57, 8.536], [-3.135, 0.597, 8.588], [-9.442, 0.59, 8.601], [-9.453, 2.549, 8.636], [-3.144, 2.556, 8.649], [-12.583, 0.611, 8.685], [-0.007, 2.579, 8.718], [-6.284, 5.084, 10.314], [-6.372, 3.179, 10.351], [-3.104, 5.134, 10.384], [-9.466, 5.137, 10.41], [-9.449, 3.239, 10.472], [-12.575, 0.088, 10.543], [-3.172, 3.236, 10.488], [-0.018, 3.287, 10.569], [-4.722, 0.58, 11.166], [-7.844, 0.618, 11.21], [-10.955, 0.677, 11.343], [-1.613, 0.673, 11.356], [-4.784, 2.512, 11.398], [-7.862, 2.573, 11.44], [-1.614, 2.658, 11.525], [-11.023, 2.662, 11.544], [-4.569, 4.774, 12.915], [-7.71, 4.813, 12.961], [-10.755, 0.648, 13.381], [-1.659, 0.614, 13.402], [-6.108, 2.805, 13.534], [-12.489, 5.087, 13.662], [-9.788, 3.332, 13.943], [-2.548, 3.289, 14.026], [-12.452, 3.334, 14.488], [-6.181, 0.552, 14.993], [-3.734, 0.724, 15.0], [-8.641, 0.682, 15.016], [-12.475, 0.826, 15.447], [-7.681, 3.194, 15.607], [-4.674, 3.219, 15.657], [-1.974, 4.51, 16.4], [-10.394, 4.507, 16.387], [-10.346, 1.982, 16.294], [-2.013, 1.978, 16.333], [-12.468, 3.155, 17.171], [-4.611, 0.702, 17.408], [-7.735, 0.71, 17.399], [-8.683, 3.241, 17.928], [-3.67, 3.243, 17.954], [-12.47, 0.662, 18.145], [-6.179, 3.254, 18.379], [-10.009, 0.729, 18.649], [-2.347, 0.718, 18.668], [-1.419, 3.256, 19.239], [-10.93, 3.266, 19.23], [-6.179, 0.697, 19.402], [-8.296, 4.535, 20.197], [-4.066, 4.536, 20.212], [-4.079, 1.975, 20.211], [-8.283, 1.976, 20.198], [-6.183, 3.262, 21.114], [-10.922, 0.704, 21.017], [-1.443, 0.701, 21.031]]}}], "notes_on_the_results": {"notes": ["in its cell the two crystals have mixed, so the interface isn't abrupt: the barrier there is that of the mixed layer found, and not of the contact's own crystal and face, and the interface energy includes the heat of that reaction, as far as this thin cell and short search let it go", "the search could add or remove atoms at the chemical potentials given, as if from a reservoir, and the interface energy includes what that gained; had the two crystals been their only source, with pure elements left over or the alloy's proportions shifted, the same cells would give 1.64 J/m², or less if those elements reacted in turn"]}, "run_times": ["structure search with the learned potential PET-MAD (190 atoms): 915 s on 16 vCPUs (AMD EPYC).", "r²SCAN relaxation in our DFT code (190 atoms): 490 s on 16 vCPUs (Intel Xeon).", "r²SCAN single point in our DFT code (190 atoms): 915 s on 16 vCPUs (AMD EPYC)."]}